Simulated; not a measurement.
{"formula": "Bi2Se3", "space_group": "P-3m1", "property": "lattice thermal conductivity", "of": {"temperature_K": 600}, "method": {"name": "the phonons' Boltzmann equation with three-phonon, four-phonon and isotope scattering, and wave-like tunnelling between branches, on forces from r²SCAN+rVV10", "program": "The DFT code, phono3py 4.13 and FourPhonon 1.3, with our own scripts for the force constants", "known_error": "In our tests near 300 K, some in PBEsol, crystals that were too anharmonic for this method or had imaginary modes came out at 0.3 to 4 times the measured value."}, "notes": ["An element's sites are numbered in the order in which the structure lists them.", "Wavevectors q are in the reciprocal axes of the conventional cell.", "The vibrations are calculated without spin–orbit coupling, which can shift them with such heavy atoms.", "The remaining notes are on the crystal's structure and ground state.", "The ground state's two gaps alone don't show whether spin–orbit coupling has inverted the bands.", "Without spin–orbit coupling, the gap in r²SCAN+rVV10 of a compound of Pb, Bi or Po can be far wider than the real one, as it is in PbTe and Bi₂Te₃.", "With spin–orbit coupling a gap in r²SCAN+rVV10 is usually too narrow, unless the bands are inverted, so it needn't be nearer the real one than the gap without."], "caution": "Some of these results are doubtful; see the notes after them.", "structure": {"cell": {"a": 4.137, "c": 9.974}, "sites": [["Bi", "2d", "1/3", "2/3", 0.1941], ["Se", "1a", 0, 0, 0], ["Se", "2d", "1/3", "2/3", 0.65]], "relaxed_in": "r²SCAN+rVV10", "starting_structure": "a calculated one from the Alexandria database"}, "values": {"conductivity_W_per_m_K": null}, "ground_state": {"method": "r²SCAN+rVV10", "program": "dft", "energy_above_hull_meV_per_atom": 0, "magnetic_order": "none"}, "notes_on_the_results": {"notes": ["The conductivity isn't settled, since at 600 K the calculated widths of its phonons are on average 8.2% of their frequencies, and we trust this perturbation theory only up to 8%. The fitted force constants give no imaginary phonon.", "The solution itself came to 1.14 W/(m K), as a mean over directions. That and the figures below may be far off, and count as no values. In our tests, crystals that were too anharmonic mostly came out at 0.4 to 0.9 times their measured conductivities, but CuI at 4 times. The force constants were fitted to the forces in 114 randomly displaced supercells, with Born charges found by perturbation theory with r²SCAN.", "By direction, the solution came to 1.49 W/(m K) in the plane of a and b, and 0.43 along c. The lowest isn't settled, since much of it is tunnelling between modes, which this method overestimates across weakly bound layers or chains.", "The heat capacity is 1.39 MJ/(m³ K). In displacements as large as classical thermal motion's, the cubic forces are 29% of the harmonic ones. The strongest bonds set that figure, which says little of a loosely held atom. Over all the modes, most of which carry little heat, the phonons' widths are on average 8.2% of their frequencies. Four-phonon collisions make 12% of the scattering of those that carry the heat.", "Half of the heat is carried by phonons below 26 cm⁻¹, and nine tenths below 94, in a spectrum that reaches 184. Half is carried by free paths of over 24 nm, in modes that hold 0.97% of the heat capacity. Half is carried by phonons that are faster than 1.5 km/s, and half by those that live longer than 13 ps. These medians follow whichever modes still carry the heat, so more scattering can raise them.", "By frequency, in steps of 20 cm⁻¹ from zero, the shares of the heat are 41, 33, 9, 5, 3, 3 and 1%, with 4% above 140. By branch, counted from the lowest at each wavevector, the first 6 carry 27, 25, 28, 4, 3 and 2%, and the other 9 together 11%.", "These are the 8 modes with the largest shares of the heat on this mesh of 2,527 wavevectors, each with its number of equivalent wavevectors, its frequency, speed and lifetime, and their joint share: branch 3 at q = (1/19, 0, 0), ×6, 16 cm⁻¹, 3.1 km/s, 43 ps, 5.5%; branch 3 at q = (1/19, 0, 1/7), ×6, 18 cm⁻¹, 2.9 km/s, 37 ps, 3.4%; branch 2 at q = (1/19, 0, 0), ×6, 8 cm⁻¹, 1.7 km/s, 79 ps, 2.8%; branch 3 at q = (0, 1/19, 1/7), ×6, 18 cm⁻¹, 2.8 km/s, 28 ps, 2.5%; branch 2 at q = (0, 1/19, 1/7), ×6, 10 cm⁻¹, 1.5 km/s, 69 ps, 1.9%; branch 3 at q = (1/19, 1/19, 1/7), ×12, 28 cm⁻¹, 2.6 km/s, 14 ps, 1.7%; branch 3 at q = (0, 0, 1/7), ×2, 11 cm⁻¹, 2.1 km/s, 76 ps, 1.6%; branch 1 at q = (0, 1/19, 1/7), ×6, 10 cm⁻¹, 1.4 km/s, 73 ps, 1.6%. The modes nearest Γ also stand for the longer waves that the mesh misses, so their shares, and those of the lowest frequencies, depend on the mesh.", "It would be 12% higher without four-phonon scattering, the same with one isotope of each element, and 3% lower by relaxation times, which treat every collision as resisting the flow. Tunnelling between modes gives 16% of it, or 0.18 W/(m K), which is left out of the shares of the heat above. Our own correction for the longest sound waves, which phono3py's mesh samples poorly, gives 9% of the conductivity. In grains of 100 nm, whose walls scatter every phonon, it is 0.90 W/(m K), or 79% as much. Of the heat in those grains, tunnelling aside, half is carried below 31 cm⁻¹ and nine tenths below 108, and the lowest three branches carry 74%. Tunnelling isn't calculated again for the mean values without four-phonon scattering, with one isotope of each element and in grains, but is held at 0.18 W/(m K).", "By the fitted force constants, the lowest optical mode at Γ is 41 cm⁻¹, moving the atoms mostly perpendicular to c, with 83% of its kinetic energy on Bi and 17% on Se (17% on Se2); and the lowest mode of the waves that double the cell, at A, is 13 cm⁻¹, moving the atoms mostly perpendicular to c, with 65% of its kinetic energy on Bi and 35% on Se (23% on Se2 and 12% on Se1). Under 40 cm⁻¹ the fit can be off by tens of cm⁻¹, and can hide a weak instability.", "At 600 K its phonons are strongly damped. Heat then also shifts their frequencies, which is left out, and can change the value by a third or more.", "A separate calculation of its harmonic spectrum, by frozen waves, found no imaginary mode at its own wavevectors.", "The remaining notes are on the crystal's structure and ground state.", "The crystal's relaxation began in space group C2/m with 5 atoms in the primitive cell, and ended within 0.03 Å of the higher symmetry of space group P-3m1."]}, "run_times": {"this_property": ["Drawing of randomly displaced supercells: 1 s on 4 vCPUs (AMD EPYC).", "r²SCAN+rVV10 single point, 66 runs: from 9 s (30 atoms, 8 k-points) to 32 s (30 atoms, 36 k-points) on 16 vCPUs (AMD EPYC), summing to 16 min.", "r²SCAN+rVV10 single point, 52 runs: from 15 s (20 atoms, 2×2×2 k-mesh) to 35 s (25 atoms, 8 k-points) on 4 vCPUs (AMD EPYC), summing to 22 min.", "r²SCAN DFPT permittivity and Born charges with their ground state (5 atoms, 243 k-points, 1,176-point k-mesh for the field's response in a reduced basis, 3,200-point k-mesh for the sum of the electric susceptibility): 3.1 min on 16 vCPUs (AMD EPYC).", "phono3py and FourPhonon, phonon Boltzmann transport with three-phonon scattering and randomly sampled four-phonon processes, after a fit of force constants to given forces (5 atoms, 2,527 three-phonon q-points): 3.6 min on 16 vCPUs (AMD EPYC).", "Together these used 7.4 vCPU-hours."]}}